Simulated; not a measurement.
{"formula": "Hf2Nb2Al3", "space_group": "P6/mmm", "property": "electric field gradients and quadrupole couplings", "method": {"name": "r²SCAN", "program": "dft", "known_error": "In our tests on 74 crystals, 83 quadrupole couplings of various elements lay typically 10% from the measured ones, and within 25% four times in five, though small ones can be far off."}, "notes": ["The gradients are for atoms at rest. Vzz is the tensor's principal value of largest size. A coupling is the size of eQVzz/h, for the isotope's tabulated quadrupole moment Q (Stone, IAEA, INDC(NDS)-0833, 2021).", "Spin–orbit coupling is left out, which can move the gradients at and beside Hf. In our tests it moved some heavy elements' by next to nothing, and Bi's in Bi₂Se₃ by over half."], "caution": "Some of these results are doubtful; see the notes after them.", "structure": {"cell": {"a": 5.253, "c": 5.211}, "sites": [["Hf", "2c", "1/3", "2/3", 0], ["Nb", "2e", 0, 0, 0.2326], ["Al", "3g", 0.5, 0, 0.5]], "relaxed_in": "r²SCAN", "starting_structure": "a guess, made by putting other elements into another crystal's structure, and relaxing or resizing it with learned potentials"}, "values": {"sites": {"Hf": {"Vzz_1e21_V_per_m2": 8.76, "asymmetry": 0.0, "isotope": "177Hf", "quadrupole_coupling_size_MHz": 714, "highest_NQR_line_MHz": 153}, "Nb": {"Vzz_1e21_V_per_m2": 7.91, "asymmetry": 0.0, "isotope": "93Nb", "quadrupole_coupling_size_MHz": 61.2, "highest_NQR_line_MHz": 10.2}, "Al": {"Vzz_1e21_V_per_m2": -1.21, "asymmetry": 0.38, "Vzz_axis": "along c", "isotope": "27Al", "quadrupole_coupling_size_MHz": 4.28, "highest_NQR_line_MHz": 1.25}}}, "ground_state": {"method": "r²SCAN", "program": "dft", "energy_above_hull_meV_per_atom": 0, "magnetic_order": "none"}, "notes_on_the_results": {"notes": ["By Löwdin's projections, Al's p orbital along the axis of Vzz holds 0.93 electrons, and the two across it 0.77 each on average. These counts move charge from anions to cations, so they compare only between sites with like neighbours, and to about 0.03 electron. In our tests an imbalance of under 0.2 electron followed the gradient poorly.", "At Hf and Nb, a coarser mesh of k-points may change the gradient by up to a quarter, or by 0.04 × 10²¹ V/m² where it is small."]}, "run_times": {"this_property": ["r²SCAN single point with electric field gradients (7 atoms, 16×16×16 k-mesh): 15 s on 16 vCPUs (AMD EPYC).", "r²SCAN single point with electric field gradients (7 atoms, 12×12×12 k-mesh): 18 s on 4 vCPUs (AMD EPYC).", "r²SCAN single point (7 atoms, 10×10×10 k-mesh): 20 s on 4 vCPUs (AMD EPYC).", "Together these used 6.5 vCPU-minutes."]}}